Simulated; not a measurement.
{"formula": "RbIrPbH6", "space_group": "P3m1", "property": "Bader charges", "method": {"name": "r²SCAN, with Bader's analysis of the density", "program": "our DFT code", "known_error": "In our tests on over 100 crystals, our DFT code's and VASP's mean charges of an element differed by 0.01 e in the median, and by about 0.3 e at most, in perchlorates, where our DFT code's match a calculation with all the electrons."}, "notes": ["A Bader charge is not an oxidation state: in a salt it's usually smaller, and in an alloy it also counts how the atoms share the space.", "Our own script averages the atoms' charges, and gives any maximum of the density on a bond between two like atoms of a non-metal or metalloid to those atoms.", "The values leave out spin–orbit coupling.", "The remaining notes are on the crystal's structure and ground state.", "The gap in r²SCAN is typically 20 to 30% too narrow, by our tests.", "With spin–orbit coupling a gap in r²SCAN is usually too narrow, so it needn't be nearer the real one than the gap without."], "structure": {"cell": {"a": 5.137, "c": 5.648}, "sites": [["Rb", "1a", 0, 0, 0], ["Ir", "1b", "1/3", "2/3", 0.3957], ["Pb", "1c", "2/3", "1/3", 0.5318], ["H", "3d", 0.1779, 0.8221, 0.5567], ["H", "3d", 0.4818, 0.5182, 0.211]], "relaxed_in": "r²SCAN", "starting_structure": "a calculated one from the Alexandria database"}, "values": {"mean_charges_e": {"Rb": 0.83, "Ir": 0.13, "Pb": 0.98, "H": -0.32}, "mean_basin_volumes_Å3": {"Rb": 27.7, "Ir": 20.7, "Pb": 28.3, "H": 8.7}}, "ground_state": {"method": "r²SCAN", "program": "our DFT code", "energy_above_hull_meV_per_atom": 28, "magnetic_order": "none"}, "notes_on_the_results": {"notes": ["The remaining notes are on the crystal's structure and ground state.", "The crystal lies 28 meV per atom above another structure of this formula, one from our own calculations in space group P4/nmm."]}, "run_times": {"this_property": ["Our DFT code, r²SCAN single point with Bader charges (9 atoms, 448 k-points): 16 s on 4 vCPUs (Intel Xeon)."]}}